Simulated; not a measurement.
{"formula": "Cs2TeF6", "space_group": "P-3m1", "property": "spin–orbit splittings at the band edges", "method": {"name": "r²SCAN with spin–orbit coupling", "program": "dft", "known_error": "In our tests on 11 semiconductors with no atom heavier than tellurium, r²SCAN's split-off energies were typically 5% under the measured ones (in Carrier and Wei, arXiv:cond-mat/0403409), while its gaps are usually too narrow, and its spin splittings have had only one test against measurement (Sakano et al., arXiv:1205.3005)."}, "notes": ["The bands, and so the gap, were made self-consistent with spin–orbit coupling, with no atom moved.", "The crystal has an inversion, which with time reversal keeps every level twofold, so no band's spins are split.", "Coordinates of k are in the reciprocal axes of the conventional cell.", "The remaining notes are on the crystal's structure and ground state.", "The gap of a halide in r²SCAN is typically 25 to 35% too narrow, by our tests.", "With spin–orbit coupling a gap in r²SCAN is usually too narrow, so it needn't be nearer the real one than the gap without."], "caution": "The crystal's structure or ground state is in some doubt; see the notes after the results.", "values": {"r²SCAN_gap_without_the_coupling_eV": 4.23, "r²SCAN_gap_with_the_coupling_eV": 4.06, "valence_top_at": "K", "conduction_bottom_at": "near k = (0, 0, 0.33)", "valence_spin_splitting_meV": 0, "valence_spin_splitting_coefficient_α_eV_Å": 0, "conduction_spin_splitting_meV": 0, "conduction_spin_splitting_coefficient_α_eV_Å": 0}, "structure": {"cell": {"a": 6.477, "c": 4.997}, "sites": [["Cs", "2d", "1/3", "2/3", 0.2983], ["Te", "1a", 0, 0, 0], ["F", "6i", 0.1568, 0.8432, 0.7757]], "relaxed_in": "r²SCAN", "starting_structure": "a calculated one, made by putting other elements into a structure from the Materials Project or the Crystallography Open Database and relaxing it with the learned potential PET-OMat"}, "ground_state": {"method": "r²SCAN", "program": "dft", "energy_above_hull_meV_per_atom": 36, "magnetic_order": "none"}, "notes_on_the_results": {"notes": ["Without the coupling, neither edge is a threefold level that lies clear of the other bands, so no split-off energy is given.", "The remaining notes are on the crystal's structure and ground state.", "The crystal lies 36 meV per atom above another structure of this formula, one from our own calculations in space group P31c."]}, "run_times": {"this_property": ["r²SCAN+SOC single point with band energies (9 atoms, 60 k-points, with a search for the band edges over many further k-points): 10 s on 16 vCPUs (Intel Xeon)."]}}